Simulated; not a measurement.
{"formula": "Pd2RhSb", "space_group": "P4/mmm", "property": "band gap", "method": {"name": "HSE06, without phonons or spin–orbit coupling, but for the values that name the coupling", "program": "dft", "known_error": "In our tests HSE06 closed several narrow gaps, of up to 0.3 eV, and an optical one of 0.75 eV. A zero can also be false where the real crystal has a lower symmetry."}, "values": {"band_gap_eV": 0.0, "band_gap_with_spin_orbit_eV": 0.0}, "structure": {"cell": {"a": 3.925, "c": 4.105}, "sites": [["Pd", "2e", 0, 0.5, 0.5], ["Rh", "1a", 0, 0, 0], ["Sb", "1c", 0.5, 0.5, 0]], "relaxed_in": "r²SCAN", "starting_structure": "a calculated one from the Alexandria database"}, "ground_state": {"method": "r²SCAN", "program": "dft", "energy_above_hull_meV_per_atom": 75, "band_gap_eV": 0.0, "band_gap_with_spin_orbit_eV": 0.0, "magnetic_order": "none"}, "notes_on_the_results": {"notes": ["When HSE06 is made self-consistent with spin–orbit coupling, there is still no gap."]}, "run_times": {"this_property": ["HSE06 single point with band energies (4 atoms, 250 k-points, bands at 8 k-points): 12 s on 16 vCPUs (AMD EPYC).", "r²SCAN+SOC single point with band energies (4 atoms, 392 k-points, with a search for the band edges over many further k-points): 13 s on 4 vCPUs (AMD EPYC).", "HSE06+SOC single point with band energies (4 atoms, 250 k-points, bands at 1 k-point): 47 s on 16 vCPUs (AMD EPYC).", "Together these used 17 vCPU-minutes."]}}